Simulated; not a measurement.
{"formula": "EuSn", "space_group": "Cmcm", "property": "magnetic moments under pressure", "method": {"name": "r²SCAN, from cells of slightly less and more volume with the shape and atoms relaxed, at 0 K", "program": "dft", "known_error": "In our tests of r²SCAN on three strongly magnetic metals, the net moment's fall with pressure was within 12% of the measured one in two of them, but three times too small in YFe₂, and in 29 crystals whose d ln m/d ln V was 1 or more, another meta-GGA found no magnetic order in half, and typically differed by a factor of two in the rest."}, "notes": ["The values leave out spin–orbit coupling.", "The remaining notes are on the crystal's structure and ground state.", "r²SCAN puts Eu's filled 4f levels too high, which narrows the gap of a compound of divalent Eu or closes it, and its volume can be 5% too small.", "r²SCAN can choose the wrong magnetic order in a metal."], "caution": "The crystal's structure or ground state is in some doubt; see the notes after the results.", "structure": {"cell": {"a": 4.908, "b": 11.827, "c": 4.443}, "sites": [["Eu", "4c", 0, 0.1352, 0.25], ["Sn", "4c", 0, 0.4185, 0.25]], "relaxed_in": "r²SCAN", "starting_structure": "a calculated one from the Materials Project"}, "values": {"log_moment_slope_with_log_volume": -0.01, "hydrostatic_bulk_modulus_GPa": 39.8}, "ground_state": {"method": "r²SCAN", "program": "dft", "energy_above_hull_meV_per_atom": 0, "magnetic_order": "ferromagnetic"}, "notes_on_the_results": {"notes": ["With 2% less and more volume (steps of 0.02 in ln V), and the shape and atoms relaxed, in the same magnetic order, the pressure changes by +0.83 and −0.76 GPa, which is a bulk modulus of 39.8 GPa. Each 1% of volume changes a by 0.37%, b by 0.31% and c by 0.31%.", "The integral of the spin density's size, which is 3.64 μB per atom, changes by +0.02% when squeezed and by −0.02% when stretched, so d ln m/d ln V is −0.01. The net moment changes by +0.001 and −0.001 μB per formula unit.", "The remaining notes are on the crystal's structure and ground state.", "Spin–orbit coupling takes the ground state's density of states at the Fermi level from 0.68 to 1.29 per eV per atom. So large a change may come from a sharp peak, and is then unreliable."]}, "run_times": {"this_property": ["r²SCAN relaxation in a fixed cell, 6 runs (4 atoms, 1,600 k-points, spin-polarised): from 24 s (1 step) to 61 s (3 steps) on 16 vCPUs (AMD EPYC), summing to 3.6 min."]}}